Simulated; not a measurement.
{"series": "Core levels of the products of the adsorption of the metal carbonyls on bare RuAl(110)", "what_changes": "the metal", "about": "These values are gathered from the members' own records, and the series may have further members that aren't given here. A pair of members is compared in the methods that have both. The methods disagree on it if two put it in opposite orders, each by more than any stated margin, and it's otherwise too close to tell if one is within that margin. Signs are counted likewise. A percentage is null where the mean size is within the margin. Agreement between methods doesn't show that they're right.", "quantities": [{"quantity": "shift of the named atom's line from the free molecule's, in eV", "methods_and_checks": ["Plane-wave PAW DFT in VASP 6.6.1, as the difference of total energies with and without a core hole, corrected on a surface for the hole's periodic images. Each functional takes the same structure, which r²SCAN+rVV10 in our DFT code relaxed, mostly from a learned potential's proposal. Each element's binding energies are tied to one measured line, so the functionals' agreement on their size shows little, and it's their changes between members that test them. The runs have a frozen core, and on our test molecules r²SCAN's 2p shifts of Al, Si, P and S were on average 6 to 7% larger than all-electron PySCF's, by up to 0.6 eV, and some metals' were off by as large a share or more. A small shift whose initial- and final-state parts nearly cancel can be off by a larger one. A member with unlike atoms of an element gives the sort that its note names. Unless the quantity names an element, that atom can be of another element from one member to the next, as the one that binds comes first. Outside metals each face has its own zero, its vacuum level, so a change of binding energy between faces includes that of their potentials, and spectra wouldn't show it as it stands. Members can differ in their site and coverage, and their own records have the known errors."], "members": [{"member": "Cr(CO)6", "note": "2p3/2 of Cr in C5CrO5, bonded to 5 C and O, and to 2 Al of the surface; counted from free Cr(CO)6's Cr bonded to 6 C; its sort is unchecked against measurements", "r²SCAN": -3.13, "RPBE": -3.12, "PBEsol": -3.02}, {"member": "Mo(CO)6", "note": "", "r²SCAN": -2.63, "RPBE": -2.62, "PBEsol": -2.51}], "agreement": {"margin": 0.1, "all methods": {"on_each_member's_sign": {"agree": 2, "disagree": 0}, "on_each_pair's_order": {"agree": 1, "disagree": 0}}, "RPBE against r²SCAN": {"on_each_member's_sign": {"agree": 2, "disagree": 0}, "on_each_pair's_order": {"agree": 1, "disagree": 0}, "mean_difference": 0.01, "mean_absolute_difference_as_percent_of_the_mean_size": 0.3, "mean_absolute_difference_in_changes_between_members_as_percent_of_their_mean_size": 0.0}, "PBEsol against r²SCAN": {"on_each_member's_sign": {"agree": 2, "disagree": 0}, "on_each_pair's_order": {"agree": 1, "disagree": 0}, "mean_difference": 0.115, "mean_absolute_difference_as_percent_of_the_mean_size": 4.0, "mean_absolute_difference_in_changes_between_members_as_percent_of_their_mean_size": 2.0}}}, {"quantity": "O 1s binding energy from the Fermi level, in eV", "methods_and_checks": ["Plane-wave PAW DFT in VASP 6.6.1, as the difference of total energies with and without a core hole, corrected on a surface for the hole's periodic images. Each functional takes the same structure, which r²SCAN+rVV10 in our DFT code relaxed, mostly from a learned potential's proposal. Each element's binding energies are tied to one measured line, so the functionals' agreement on their size shows little, and it's their changes between members that test them. The runs have a frozen core, and on our test molecules r²SCAN's 2p shifts of Al, Si, P and S were on average 6 to 7% larger than all-electron PySCF's, by up to 0.6 eV, and some metals' were off by as large a share or more. A small shift whose initial- and final-state parts nearly cancel can be off by a larger one. A member with unlike atoms of an element gives the sort that its note names. Unless the quantity names an element, that atom can be of another element from one member to the next, as the one that binds comes first. Outside metals each face has its own zero, its vacuum level, so a change of binding energy between faces includes that of their potentials, and spectra wouldn't show it as it stands. Members can differ in their site and coverage, and their own records have the known errors."], "members": [{"member": "Cr(CO)6", "note": "1s of O in C5CrO5, bonded to C, and to Ru of the surface; its sort is unchecked against measurements", "r²SCAN": 530.74, "RPBE": 530.79, "PBEsol": 530.94}, {"member": "Mo(CO)6", "note": "", "r²SCAN": 530.76, "RPBE": 530.81, "PBEsol": 530.96}, {"member": "W(CO)6", "note": "1s of O in C4O4W, bonded to C, and to Ru of the surface; the mean of 1 at 530.99 and 1 at 531.66 in r²SCAN; its sort is unchecked against measurements", "r²SCAN": 531.32, "RPBE": 531.32, "PBEsol": 531.48}], "agreement": {"margin": 0.1, "all methods": {"on_each_member's_sign": {"agree": 3, "disagree": 0}, "on_each_pair's_order": {"agree": 2, "disagree": 0, "too_close_to_tell": 1}}, "RPBE against r²SCAN": {"on_each_member's_sign": {"agree": 3, "disagree": 0}, "on_each_pair's_order": {"agree": 2, "disagree": 0, "too_close_to_tell": 1}, "mean_difference": 0.0333, "mean_absolute_difference_as_percent_of_the_mean_size": 0.0, "mean_absolute_difference_in_changes_between_members_as_percent_of_their_mean_size": 8.6}, "PBEsol against r²SCAN": {"on_each_member's_sign": {"agree": 3, "disagree": 0}, "on_each_pair's_order": {"agree": 2, "disagree": 0, "too_close_to_tell": 1}, "mean_difference": 0.187, "mean_absolute_difference_as_percent_of_the_mean_size": 0.0, "mean_absolute_difference_in_changes_between_members_as_percent_of_their_mean_size": 6.9}}}, {"quantity": "C 1s binding energy from the Fermi level, in eV", "methods_and_checks": ["Plane-wave PAW DFT in VASP 6.6.1, as the difference of total energies with and without a core hole, corrected on a surface for the hole's periodic images. Each functional takes the same structure, which r²SCAN+rVV10 in our DFT code relaxed, mostly from a learned potential's proposal. Each element's binding energies are tied to one measured line, so the functionals' agreement on their size shows little, and it's their changes between members that test them. The runs have a frozen core, and on our test molecules r²SCAN's 2p shifts of Al, Si, P and S were on average 6 to 7% larger than all-electron PySCF's, by up to 0.6 eV, and some metals' were off by as large a share or more. A small shift whose initial- and final-state parts nearly cancel can be off by a larger one. A member with unlike atoms of an element gives the sort that its note names. Unless the quantity names an element, that atom can be of another element from one member to the next, as the one that binds comes first. Outside metals each face has its own zero, its vacuum level, so a change of binding energy between faces includes that of their potentials, and spectra wouldn't show it as it stands. Members can differ in their site and coverage, and their own records have the known errors."], "members": [{"member": "Cr(CO)6", "note": "1s of C in CO, bonded to O, and to 2 Ru and Al of the surface; its sort is unchecked against measurements", "r²SCAN": 285.46, "RPBE": 285.4, "PBEsol": 285.6}, {"member": "Mo(CO)6", "note": "1s of C in CO, bonded to O, and to 2 Ru and Al of the surface; its sort is unchecked against measurements", "r²SCAN": 285.49, "RPBE": 285.43, "PBEsol": 285.63}, {"member": "W(CO)6", "note": "1s of C in CO, bonded to O, and to 2 Ru of the surface; its sort is unchecked against measurements", "r²SCAN": 285.72, "RPBE": 285.63, "PBEsol": 285.83}], "agreement": {"margin": 0.1, "all methods": {"on_each_member's_sign": {"agree": 3, "disagree": 0}, "on_each_pair's_order": {"agree": 2, "disagree": 0, "too_close_to_tell": 1}}, "RPBE against r²SCAN": {"on_each_member's_sign": {"agree": 3, "disagree": 0}, "on_each_pair's_order": {"agree": 2, "disagree": 0, "too_close_to_tell": 1}, "mean_difference": -0.07, "mean_absolute_difference_as_percent_of_the_mean_size": 0.0, "mean_absolute_difference_in_changes_between_members_as_percent_of_their_mean_size": 11.5}, "PBEsol against r²SCAN": {"on_each_member's_sign": {"agree": 3, "disagree": 0}, "on_each_pair's_order": {"agree": 2, "disagree": 0, "too_close_to_tell": 1}, "mean_difference": 0.13, "mean_absolute_difference_as_percent_of_the_mean_size": 0.0, "mean_absolute_difference_in_changes_between_members_as_percent_of_their_mean_size": 11.5}}}, {"quantity": "shift from the substrate's own line, of a surface atom that the species has changed, in eV", "methods_and_checks": ["Plane-wave PAW DFT in VASP 6.6.1, as the difference of total energies with and without a core hole, corrected on a surface for the hole's periodic images. Each functional takes the same structure, which r²SCAN+rVV10 in our DFT code relaxed, mostly from a learned potential's proposal. Each element's binding energies are tied to one measured line, so the functionals' agreement on their size shows little, and it's their changes between members that test them. The runs have a frozen core, and on our test molecules r²SCAN's 2p shifts of Al, Si, P and S were on average 6 to 7% larger than all-electron PySCF's, by up to 0.6 eV, and some metals' were off by as large a share or more. A small shift whose initial- and final-state parts nearly cancel can be off by a larger one. A member with unlike atoms of an element gives the sort that its note names. Unless the quantity names an element, that atom can be of another element from one member to the next, as the one that binds comes first. Outside metals each face has its own zero, its vacuum level, so a change of binding energy between faces includes that of their potentials, and spectra wouldn't show it as it stands. Members can differ in their site and coverage, and their own records have the known errors."], "members": [{"member": "Cr(CO)6", "note": "2p3/2 of surface Al bonded to 6 Ru and 3 Al, and to 2 C and Cr of the species; its sort is unchecked against measurements", "r²SCAN": 0.68, "RPBE": 0.64, "PBEsol": 0.64}, {"member": "Mo(CO)6", "note": "3d5/2 of surface Ru bonded to 6 Al and 4 Ru, and to 2 C of the species; its sort is unchecked against measurements", "r²SCAN": 0.45, "RPBE": 0.43, "PBEsol": 0.43}, {"member": "W(CO)6", "note": "3d5/2 of surface Ru bonded to 6 Al and 4 Ru, and to C of the species; the mean of 1 at -0.07 and 1 at 0.59 in r²SCAN; its sort is unchecked against measurements", "r²SCAN": 0.26, "RPBE": 0.24, "PBEsol": 0.23}], "agreement": {"margin": 0.1, "all methods": {"on_each_member's_sign": {"agree": 3, "disagree": 0}, "on_each_pair's_order": {"agree": 3, "disagree": 0}}, "RPBE against r²SCAN": {"on_each_member's_sign": {"agree": 3, "disagree": 0}, "on_each_pair's_order": {"agree": 3, "disagree": 0}, "mean_difference": -0.0267, "mean_absolute_difference_as_percent_of_the_mean_size": 5.8, "mean_absolute_difference_in_changes_between_members_as_percent_of_their_mean_size": 4.8}, "PBEsol against r²SCAN": {"on_each_member's_sign": {"agree": 3, "disagree": 0}, "on_each_pair's_order": {"agree": 3, "disagree": 0}, "mean_difference": -0.03, "mean_absolute_difference_as_percent_of_the_mean_size": 6.5, "mean_absolute_difference_in_changes_between_members_as_percent_of_their_mean_size": 4.8}}}]}